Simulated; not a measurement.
{"formula": "Ca3BiTe", "space_group": "Cmce", "property": "band gap under pressure", "method": {"name": "r²SCAN+rVV10, from cells of slightly less and more volume with the shape and atoms relaxed, at 0 K", "program": "dft", "known_error": "In our tests of r²SCAN on nine mostly stiff crystals without moments, the gap's dE/d ln V was on average 1.0 eV from the measured one and its dE/dP 7 meV per GPa, though a soft crystal's error per GPa can be many times that."}, "notes": ["The slopes leave out spin–orbit coupling, which can change them.", "The remaining notes are on the crystal's structure and ground state.", "Without spin–orbit coupling, the gap in r²SCAN+rVV10 of a compound of Pb, Bi or Po can be far wider than the real one, as it is in PbTe and Bi₂Te₃."], "caution": "Some of these results are doubtful; see the notes after them.", "structure": {"cell": {"a": 13.375, "b": 11.396, "c": 8.55}, "sites": [["Ca", "8f", 0, 0.0767, 0.2186], ["Ca", "16g", 0.1506, 0.1507, 0.5862], ["Bi", "8e", 0.25, 0.0992, 0.25], ["Te", "8f", 0, 0.182, 0.883]], "relaxed_in": "r²SCAN+rVV10", "starting_structure": "a calculated one from the Alexandria database"}, "values": {"gap_slope_with_pressure_meV_per_GPa": -19.4, "gap_slope_with_log_volume_eV": 0.69, "least_direct_gap_slope_with_log_volume_eV": 0.19, "hydrostatic_bulk_modulus_GPa": 35.5}, "ground_state": {"method": "r²SCAN+rVV10", "program": "dft", "energy_above_hull_meV_per_atom": 83, "band_gap_eV": 0.35, "band_gap_with_spin_orbit_eV": 0.34, "magnetic_order": "none"}, "notes_on_the_results": {"notes": ["With 1% less and more volume (steps of 0.01 in ln V), and the shape and atoms relaxed, the pressure changes by +0.36 and −0.35 GPa, which is a bulk modulus of 35.5 GPa. Each 1% of volume changes a by 0.50%, b by 0.27% and c by 0.24%.", "The r²SCAN+rVV10 gap changes by −7 meV when squeezed and by +7 meV when stretched, so dE/d ln V is 0.69 eV and dE/dP is −19.4 meV per GPa.", "The least direct gap changes by −2 meV when squeezed and by +2 meV when stretched, so its dE/d ln V is 0.19 eV and its dE/dP is −5.2 meV per GPa.", "A slope of under 1 eV in the volume is within the method's error, so even its sign is unsure."]}, "run_times": {"this_property": ["r²SCAN+rVV10 relaxation in a fixed cell, 6 runs (20 atoms, 72 k-points): from 12 s (1 step) to 28 s (4 steps) on 16 vCPUs (AMD EPYC), summing to 2.0 min.", "r²SCAN+rVV10 single point with band energies, 3 runs (20 atoms, 36 k-points, bands at 14 k-points): 9 to 15 s each on 16 vCPUs (AMD EPYC), summing to 34 s.", "Together these used 42 vCPU-minutes."]}}